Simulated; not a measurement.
{"formula": "RbAlP2Se7", "space_group": "C2", "property": "band gap", "method": {"name": "HSE06, without phonons or spin–orbit coupling, but for the values that name the coupling", "program": "dft", "known_error": "In our tests on 150 semiconductors to which it gave 1 to 4 eV, HSE06 missed the measured gap by 0.3 eV on average, and was up to about 1 eV too narrow in ionic ones."}, "structure": {"cell": {"a": 9.072, "b": 10.145, "c": 6.696, "beta": 97.78}, "sites": [["Rb", "2a", 0, 0, 0], ["Al", "2b", 0, 0.5873, 0.5], ["P", "4c", 0.2022, 0.2397, 0.5765], ["Se", "2b", 0, 0.1032, 0.5], ["Se", "4c", 0.1454, 0.417, 0.7337], ["Se", "4c", 0.1573, 0.6106, 0.2154], ["Se", "4c", 0.1797, 0.7594, 0.6855]], "relaxed_in": "r²SCAN+rVV10", "starting_structure": "a calculated one from the Open Quantum Materials Database"}, "values": {"band_gap_eV": 2.4, "gap_type": "direct", "valence_top_at": "Γ", "conduction_bottom_at": "Γ", "least_direct_gap_eV": 2.4, "band_gap_with_spin_orbit_eV": 2.39}, "ground_state": {"method": "r²SCAN+rVV10", "program": "dft", "energy_above_hull_meV_per_atom": 2, "band_gap_eV": 1.84, "magnetic_order": "none"}, "notes_on_the_results": {"notes": ["The gap with spin–orbit coupling is HSE06's, less the 0.01 eV that the coupling takes from the gap in r²SCAN on this structure."]}, "run_times": {"this_property": ["HSE06 single point with band energies (11 atoms, 36 k-points, bands at 5 k-points): 23 s on 16 vCPUs (AMD EPYC).", "r²SCAN single point, 2 runs (11 atoms): 8 s (36 k-points) and 52 s (128 k-points) on 4 vCPUs.", "r²SCAN single point with band energies (11 atoms, 36 k-points, bands at 75 k-points): 7 s on 16 vCPUs (AMD EPYC).", "r²SCAN single point with band energies, 2 runs (11 atoms, 36 k-points): 10 s (bands at 15 k-points) and 10 s (bands at 10 k-points) on 4 vCPUs (AMD EPYC).", "r²SCAN+SOC single point with band energies (11 atoms, 36 k-points, with a search for the band edges over many further k-points): 35 s on 16 vCPUs (AMD EPYC).", "Together these used 23 vCPU-minutes.", "Of these, the runs added for a study of the band edges with spin–orbit coupling (methods run: r²SCAN, r²SCAN+SOC) used 17 vCPU-minutes.", "A calculation may also rest on runs that weren't added for it."]}}